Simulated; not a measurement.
{"material": "NbGe₂ on H-terminated diamond(110)", "family": "contacts to diamond", "design": {"semiconductor": "diamond", "face": "(110)", "contact": "NbGe2", "termination": "H"}, "name": "NbGe₂ on H-terminated diamond(110)", "semiconductor": "diamond", "semiconductor_face": "(110)", "contact": "NbGe2", "contact_structure": "CrSi₂ type", "contact_space_group": "P6_222", "spin": "none, so any magnetic order is left out", "terminating_element": "H", "segregated_element": null, "method": "Periodic cells of alternating semiconductor and contact, each with two interfaces and its own orientation of the contact, which takes the strain. The learned potential PET-MAD chose each cell's endings and arrangement. Our DFT code then relaxed all but the semiconductor's middle in r²SCAN (PAW, 480 eV). A barrier joins r²SCAN's Fermi level to the bulk's HSE06 band edges through the electrostatic potential in that middle, with spin–orbit coupling in the valence edge. It and the interface energy are means of the cell's two interfaces. The interface energy is against the bulk semiconductor and the strained contact, whose strain energy is the learned potential's, at the chemical potentials given, which are in the middle of any range that is left free, and against the pure element for any added atoms. That with no reservoir has each cell at the potentials that favour it least, of those that the two crystals allow. A relaxation has settled once its forces are under 0.12 eV/Å and the next step promises under 0.03 eV, or once they are under 0.35 eV/Å and two steps have gained under 0.03 eV.", "check_against_measurements": {"summary": "This method failed its comparison with measurements on such contacts. Against published hole barriers of 38 contacts on bare or terminated diamond, it was 0.62 eV off (root mean square), and 0.31 eV too high on average. The difference between two contacts or terminations was 0.66 eV off, which ties with the 0.67 eV of predicting none. Compounds and interface energies are unchecked. That comparison came before terminated faces were made to keep their order, and a rerun of most of those cases was no better. The calculated gap is 5.30 eV, against a measured 5.47 (as quoted by Baumann and Nemanich, Journal of Applied Physics 83, 2072, 1998). So these values are this method's, and aren't known to be a real contact's.", "properties": {}}, "notes": ["with one cell, the barrier is that of the arrangement found, and another search could give a different one", "every interface is clean and at 0 K; the search lets the outer 3 to 4 Å of each crystal mix, which for a reactive metal can take up most or all of the contact, as that may be only 11 Å thick", "the search is short and can miss the lowest arrangement, and the barriers have no image lowering or band bending", "the k-mesh is shifted to leave out the zone's centre, so states at a band's very edge aren't sampled; a negative barrier means that the Fermi level lies in the band, and its size is rough", "VASP supplied the band edges' small steps from the k-mesh to the true extrema, and the spin–orbit shift", "each face has one terminating atom for each of its outer atoms, and the search favoured arrangements that keep that layer on it under the contact"], "caution": "Some of these results are doubtful; see the notes after them.", "electron_barrier_eV": 4.85, "hole_barrier_eV": 0.44, "hse06_band_gap_eV": 5.3, "interface_energy_J_per_m2": 0.61, "interface_energy_with_no_reservoir_J_per_m2": 0.72, "values_are": "means over the cells", "cells_without_a_result": 0, "barrier_standard_error_eV": 0.14, "barrier_standard_error_is": "from the 0.14 eV by which such a contact's cells usually scatter", "chemical_potentials_against_the_elements_eV": {"C": 0.0, "Nb": -0.49, "Ge": -0.25}, "cells": [{"contact_face": "(10-10)", "contact_strains_percent": [5.1, 1.1], "area_angstrom2": 35.9, "formula": "C120H16Ge18Nb8", "electron_barrier_eV": 4.85, "hole_barrier_eV": 0.44, "interface_energy_J_per_m2": 0.61, "rough_electron_barriers_at_the_semiconductors_upper_and_lower_faces_from_the_field_in_its_middle_eV": [4.8, 4.91], "k_mesh": [6, 4, 1], "largest_force_eV_per_angstrom": 0.294, "relaxation_settled": true, "thickest_mixed_layer_angstrom": 0.0, "contact_atoms": 26, "contact_atoms_over_3.6_angstrom_from_the_semiconductors": 26, "structure_from_the_learned_potential": {"lattice_angstrom": [[5.035, 0.0, 0.0], [0.0, 7.121, 0.0], [-1.46, -0.12, 35.943]], "species": ["Ge", "Ge", "Ge", "Nb", "Nb", "Ge", "Ge", "Ge", "H", "H", "H", "H", "H", "H", "H", "H", "C", "C", "C", "C", "C", "C", "C", "C", "C", "C", "C", "C", "C", "C", "C", "C", "C", "C", "C", "C", "C", "C", "C", "C", "C", "C", "C", "C", "C", "C", "C", "C", "C", "C", "C", "C", "C", "C", "C", "C", "C", "C", "C", "C", "C", "C", "C", "C", "C", "C", "C", "C", "C", "C", "C", "C", "C", "C", "C", "C", "C", "C", "C", "C", "C", "C", "C", "C", "C", "C", "C", "C", "C", "C", "C", "C", "C", "C", "C", "C", "C", "C", "C", "C", "C", "C", "C", "C", "C", "C", "C", "C", "C", "C", "C", "C", "C", "C", "C", "C", "C", "C", "C", "C", "C", "C", "C", "C", "C", "C", "C", "C", "C", "C", "C", "C", "C", "C", "C", "C", "H", "H", "H", "H", "H", "H", "H", "H", "Ge", "Ge", "Ge", "Nb", "Nb", "Ge", "Ge", "Ge", "Nb", "Ge", "Ge", "Ge", "Nb", "Nb", "Ge", "Ge", "Ge", "Nb"], "cartesian_positions_angstrom": [[1.87, 4.648, -14.539], [4.441, -0.114, -14.53], [0.64, 2.269, -13.723], [1.938, -0.05, -13.166], [4.362, 4.576, -13.159], [3.15, 2.258, -12.408], [1.705, 4.626, -11.88], [4.601, -0.105, -11.87], [5.034, 2.991, -9.074], [3.775, 5.04, -9.06], [3.774, 1.474, -9.07], [0.003, 6.545, -9.064], [1.26, 5.029, -9.066], [1.26, 1.467, -9.07], [2.518, 2.988, -9.063], [2.521, 6.542, -9.066], [3.776, 4.436, -8.15], [5.034, 3.58, -8.152], [2.518, 3.582, -8.145], [5.034, 0.023, -8.147], [3.774, 0.876, -8.154], [1.259, 0.872, -8.153], [2.518, 0.019, -8.152], [1.257, 4.434, -8.147], [5.032, 2.668, -6.921], [3.778, 5.348, -6.922], [5.039, 6.23, -6.922], [1.253, 1.782, -6.922], [1.262, 5.347, -6.919], [2.513, 2.664, -6.92], [3.774, 1.784, -6.923], [2.52, 6.232, -6.921], [5.03, 3.563, -5.663], [1.255, 4.454, -5.661], [1.257, 0.888, -5.665], [3.769, 4.454, -5.665], [3.775, 0.891, -5.664], [-0.003, 7.119, -5.66], [2.518, -0.002, -5.66], [2.512, 3.558, -5.662], [1.253, 5.342, -4.402], [2.515, 6.229, -4.403], [2.515, 2.668, -4.404], [5.035, 2.671, -4.407], [3.776, 1.779, -4.407], [1.256, 1.776, -4.406], [3.772, 5.338, -4.404], [-0.007, 6.229, -4.403], [0.0, 0.0, -3.147], [3.777, 4.451, -3.147], [0.0, 3.561, -3.147], [3.777, 0.89, -3.147], [2.518, 0.0, -3.147], [1.259, 4.451, -3.147], [2.518, 3.561, -3.147], [1.259, 0.89, -3.147], [1.259, 1.78, -1.888], [0.0, 6.231, -1.888], [1.259, 5.341, -1.888], [0.0, 2.67, -1.888], [3.777, 1.78, -1.888], [2.518, 6.231, -1.888], [3.777, 5.341, -1.888], [2.518, 2.67, -1.888], [2.518, 3.561, -0.629], [1.259, 0.89, -0.629], [2.518, 0.0, -0.629], [1.259, 4.451, -0.629], [0.0, 3.561, -0.629], [3.777, 0.89, -0.629], [0.0, 0.0, -0.629], [3.777, 4.451, -0.629], [3.777, 5.341, 0.629], [2.518, 2.67, 0.629], [3.777, 1.78, 0.629], [2.518, 6.231, 0.629], [1.259, 5.341, 0.629], [0.0, 2.67, 0.629], [1.259, 1.78, 0.629], [0.0, 6.231, 0.629], [0.0, 0.0, 1.888], [3.777, 4.451, 1.888], [0.0, 3.561, 1.888], [3.777, 0.89, 1.888], [2.518, 0.0, 1.888], [1.259, 4.451, 1.888], [2.518, 3.561, 1.888], [1.259, 0.89, 1.888], [1.259, 1.78, 3.147], [0.0, 6.231, 3.147], [1.259, 5.341, 3.147], [0.0, 2.67, 3.147], [3.777, 1.78, 3.147], [2.518, 6.231, 3.147], [3.777, 5.341, 3.147], [2.518, 2.67, 3.147], [3.772, 0.888, 4.404], [5.032, -0.0, 4.407], [2.518, 3.563, 4.406], [3.779, 4.448, 4.405], [1.259, 4.452, 4.406], [1.255, 0.89, 4.407], [2.513, -0.002, 4.406], [5.038, 3.56, 4.406], [3.774, 1.777, 5.663], [5.035, 6.232, 5.665], [2.518, 2.672, 5.662], [1.259, 5.343, 5.664], [3.78, 5.338, 5.662], [1.26, 1.782, 5.663], [2.521, 6.229, 5.663], [5.033, 2.668, 5.662], [3.779, 0.889, 6.921], [1.256, 4.451, 6.919], [0.005, 7.122, 6.922], [3.775, 4.449, 6.919], [2.519, 7.12, 6.92], [-0.001, 3.557, 6.92], [1.263, 0.893, 6.92], [2.514, 3.561, 6.92], [3.777, 5.342, 8.178], [1.259, 5.348, 8.176], [3.776, 1.782, 8.18], [2.519, 6.229, 8.179], [1.26, 1.784, 8.18], [5.035, 2.666, 8.18], [-0.001, 6.229, 8.178], [2.519, 2.668, 8.179], [3.782, 4.434, 9.408], [0.003, 3.577, 9.409], [2.518, 0.019, 9.407], [-0.002, 0.017, 9.408], [3.776, 0.872, 9.41], [1.258, 0.869, 9.406], [2.521, 3.584, 9.406], [1.26, 4.432, 9.402], [3.784, 5.036, 10.32], [0.002, 2.98, 10.325], [5.034, 6.538, 10.322], [3.779, 1.465, 10.329], [2.521, 6.541, 10.324], [1.258, 1.459, 10.328], [2.519, 2.988, 10.322], [1.261, 5.031, 10.318], [0.625, 4.517, 13.111], [2.764, 6.903, 13.115], [4.221, 2.156, 13.656], [0.386, 6.961, 14.409], [2.998, 4.465, 14.413], [1.697, 2.146, 14.96], [0.457, 4.521, 15.774], [2.927, 6.892, 15.778], [4.205, 2.151, 16.53], [0.469, 6.905, 17.168], [2.917, 4.514, 17.172], [1.689, 2.148, 17.817], [2.95, 6.892, 18.596], [0.43, 4.531, 18.596], [4.209, 2.145, 19.373], [0.403, 6.905, 20.016], [2.982, 4.507, 20.02], [1.686, 2.147, 20.666]]}, "structure_relaxed_in_r2scan": {"lattice_angstrom": [[5.035, 0.0, 0.0], [0.0, 7.121, 0.0], [-1.465, -0.104, 35.864]], "species": ["Ge", "Ge", "Ge", "Nb", "Nb", "Ge", "Ge", "Ge", "H", "H", "H", "H", "H", "H", "H", "H", "C", "C", "C", "C", "C", "C", "C", "C", "C", "C", "C", "C", "C", "C", "C", "C", "C", "C", "C", "C", "C", "C", "C", "C", "C", "C", "C", "C", "C", "C", "C", "C", "C", "C", "C", "C", "C", "C", "C", "C", "C", "C", "C", "C", "C", "C", "C", "C", "C", "C", "C", "C", "C", "C", "C", "C", "C", "C", "C", "C", "C", "C", "C", "C", "C", "C", "C", "C", "C", "C", "C", "C", "C", "C", "C", "C", "C", "C", "C", "C", "C", "C", "C", "C", "C", "C", "C", "C", "C", "C", "C", "C", "C", "C", "C", "C", "C", "C", "C", "C", "C", "C", "C", "C", "C", "C", "C", "C", "C", "C", "C", "C", "C", "C", "C", "C", "C", "C", "C", "C", "H", "H", "H", "H", "H", "H", "H", "H", "Ge", "Ge", "Ge", "Nb", "Nb", "Ge", "Ge", "Ge", "Nb", "Ge", "Ge", "Ge", "Nb", "Nb", "Ge", "Ge", "Ge", "Nb"], "cartesian_positions_angstrom": [[1.858, 4.593, -14.477], [4.456, -0.084, -14.476], [0.64, 2.254, -13.785], [2.011, -0.042, -13.093], [4.303, 4.55, -13.093], [3.158, 2.254, -12.305], [1.675, 4.656, -11.862], [4.639, -0.149, -11.859], [5.034, 2.988, -9.077], [3.78, 5.026, -9.079], [3.785, 1.465, -9.077], [-0.003, 6.542, -9.065], [1.251, 5.026, -9.064], [1.253, 1.46, -9.081], [2.521, 2.989, -9.08], [2.522, 6.552, -9.077], [3.778, 4.436, -8.159], [5.033, 3.577, -8.158], [2.518, 3.577, -8.16], [5.034, 0.02, -8.15], [3.778, 0.877, -8.157], [1.256, 0.873, -8.161], [2.518, 0.021, -8.158], [1.258, 4.43, -8.148], [5.036, 2.667, -6.926], [3.776, 5.343, -6.925], [5.034, 6.228, -6.922], [1.258, 1.781, -6.926], [1.258, 5.344, -6.923], [2.517, 2.668, -6.927], [3.777, 1.786, -6.926], [2.517, 6.228, -6.927], [5.035, 3.559, -5.666], [1.26, 4.451, -5.662], [1.258, 0.891, -5.663], [3.777, 4.453, -5.666], [3.777, 0.893, -5.665], [0.0, 7.121, -5.662], [2.516, 0.001, -5.666], [2.52, 3.559, -5.665], [1.259, 5.342, -4.406], [2.516, 6.233, -4.407], [2.518, 2.67, -4.406], [5.037, 2.672, -4.405], [3.778, 1.781, -4.402], [1.259, 1.781, -4.408], [3.776, 5.342, -4.406], [0.001, 6.231, -4.405], [0.0, 0.0, -3.147], [3.777, 4.451, -3.147], [0.0, 3.561, -3.147], [3.777, 0.89, -3.147], [2.518, 0.0, -3.147], [1.259, 4.451, -3.147], [2.518, 3.561, -3.147], [1.259, 0.89, -3.147], [1.259, 1.78, -1.888], [0.0, 6.231, -1.888], [1.259, 5.341, -1.888], [0.0, 2.67, -1.888], [3.777, 1.78, -1.888], [2.518, 6.231, -1.888], [3.777, 5.341, -1.888], [2.518, 2.67, -1.888], [2.518, 3.561, -0.629], [1.259, 0.89, -0.629], [2.518, 0.0, -0.629], [1.259, 4.451, -0.629], [0.0, 3.561, -0.629], [3.777, 0.89, -0.629], [0.0, 0.0, -0.629], [3.777, 4.451, -0.629], [3.777, 5.341, 0.629], [2.518, 2.67, 0.629], [3.777, 1.78, 0.629], [2.518, 6.231, 0.629], [1.259, 5.341, 0.629], [0.0, 2.67, 0.629], [1.259, 1.78, 0.629], [0.0, 6.231, 0.629], [0.0, 0.0, 1.888], [3.777, 4.451, 1.888], [0.0, 3.561, 1.888], [3.777, 0.89, 1.888], [2.518, 0.0, 1.888], [1.259, 4.451, 1.888], [2.518, 3.561, 1.888], [1.259, 0.89, 1.888], [1.259, 1.78, 3.147], [0.0, 6.231, 3.147], [1.259, 5.341, 3.147], [0.0, 2.67, 3.147], [3.777, 1.78, 3.147], [2.518, 6.231, 3.147], [3.777, 5.341, 3.147], [2.518, 2.67, 3.147], [3.778, 0.892, 4.408], [5.036, 0.001, 4.406], [2.518, 3.558, 4.407], [3.776, 4.45, 4.406], [1.259, 4.45, 4.408], [1.26, 0.892, 4.408], [2.52, 0.002, 4.407], [5.035, 3.558, 4.407], [3.777, 1.779, 5.668], [5.034, 6.232, 5.666], [2.519, 2.671, 5.668], [1.258, 5.342, 5.667], [3.776, 5.34, 5.665], [1.259, 1.781, 5.669], [2.517, 6.231, 5.664], [5.035, 2.671, 5.668], [3.775, 0.889, 6.927], [1.259, 4.453, 6.925], [-0.001, 7.119, 6.926], [3.776, 4.455, 6.927], [2.516, 7.118, 6.926], [-0.001, 3.561, 6.928], [1.258, 0.89, 6.926], [2.519, 3.56, 6.928], [3.776, 5.344, 8.186], [1.259, 5.345, 8.184], [3.778, 1.782, 8.188], [2.517, 6.227, 8.186], [1.259, 1.782, 8.187], [5.036, 2.666, 8.187], [-0.001, 6.229, 8.189], [2.518, 2.664, 8.188], [3.775, 4.441, 9.421], [-0.001, 3.584, 9.413], [2.517, 0.012, 9.419], [-0.001, 0.014, 9.423], [3.775, 0.868, 9.418], [1.26, 0.867, 9.418], [2.518, 3.582, 9.414], [1.26, 4.438, 9.414], [3.771, 5.034, 10.338], [-0.005, 2.994, 10.332], [5.038, 6.545, 10.342], [3.776, 1.458, 10.336], [2.517, 6.538, 10.336], [1.266, 1.458, 10.337], [2.516, 2.995, 10.335], [1.261, 5.036, 10.329], [0.657, 4.555, 13.123], [2.728, 6.869, 13.124], [4.21, 2.151, 13.571], [0.32, 6.976, 14.357], [3.064, 4.446, 14.358], [1.693, 2.15, 15.05], [0.473, 4.489, 15.74], [2.911, 6.933, 15.741], [4.21, 2.15, 16.48], [0.456, 6.888, 17.101], [2.928, 4.534, 17.102], [1.692, 2.15, 17.844], [2.951, 6.898, 18.565], [0.433, 4.524, 18.564], [4.21, 2.15, 19.285], [0.411, 6.888, 20.027], [2.973, 4.534, 20.027], [1.692, 2.15, 20.651]]}}], "notes_on_the_results": {"notes": ["at hole barriers under 0.59 eV the Fermi level is inside r²SCAN's own valence band, whose holes may hold the barrier up", "the search could add or remove atoms at the chemical potentials given, as if from a reservoir, and the interface energy includes what that gained; had the two crystals been their only source, with pure elements left over, the same cells would give 0.72 J/m², or less if those elements reacted in turn"]}, "run_times": ["structure search with the learned potential PET-MAD (162 atoms): 823 s on 16 vCPUs (AMD EPYC).", "r²SCAN relaxation in our DFT code (162 atoms): 236 s on 16 vCPUs (Intel Xeon).", "r²SCAN single point in our DFT code (162 atoms): 486 s on 16 vCPUs (Intel Xeon)."]}